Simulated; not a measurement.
{"property": "formation energy and charge levels of a defect in a 2D semiconductor or insulator", "host": "monolayer PdSe₂ (pentagonal)", "formula": "PdSe2", "defect": "an adatom of Cl", "symbol": "Cl_ad", "series": ["Adatoms on monolayer PdSe₂, with what is put in changing", "Monolayers with Cl as an adatom, with the host changing"], "method": "Plane-wave PAW DFT in our DFT code, on a free-standing monolayer that repeats only in its plane, with no symmetry and no vibrations. r²SCAN+rVV10 made 104 rough relaxations in a cell of 48 sites at one k-point, from different sites, remade bonds, random moves and net spins, and from the lowest neutral shapes among 120 relaxations in the learned potential PET-MAD and in another. r²SCAN+rVV10 relaxed the lowest few at each charge in the main cell of 72 sites at Γ, and HSE06, which has no dispersion here, relaxed the lowest few of those, and each charge's shape at the next. r²SCAN+rVV10 also tried HSE06's lowest. rev-vdW-DF2 relaxed only r²SCAN+rVV10's lowest, or failing that HSE06's. Each of these three functionals has its own lattice, which is held. Forces were brought under 0.025 eV/Å. The charges from −2 to +2 were tried. The screened hybrid is a single point on HSE06's structure. It is r²SCAN with a share of exact exchange that follows the sheet's calculated screening, from 7% at short range to 100% at long range. Spin–orbit coupling is only in the values that name it, which are single points with any moment along the normal. Each listed charge's lowest state in the main cell was tested by our DFT code's search for lower electronic states. A charged cell is corrected to a lone defect by our own form of the dielectric-slab correction (after Komsa and others, Phys. Rev. X 4, 031044), with r²SCAN+rVV10's static polarisabilities and the far atoms' potentials.", "lab_check_and_known_error": "This kind missed its lab check for levels, sites and ionisation energies, and passed it for the type of doping. The levels were measured by tunnelling in Mo and W dichalcogenides on substrates, while these sheets are free, and are themselves uncertain by 0.1 to 0.35 eV. With spin–orbit shifts added, HSE06's one-electron levels missed 21 measured depths by 0.30 eV on average (14% of the gap, against a mark of 10%), mostly by being shallower, and ordered 87% of clearly different pairs rightly. Its charge transition levels missed 12 by 0.29 eV (15%), the screened hybrid's by 0.27 (14%), and both ordered only 55% rightly. HSE06 had the measured type of doping in 24 of 26 cases, and the site, shape or spin in 10 of 14, some of them measured on thicker crystals, and two hosts' ionisation energies missed by 3% on average. Before doubtful measurements were set aside those were 25 of 29, 10 of 15 and, for three hosts, 6%. No formation energy was checked against a measurement. In r²SCAN+rVV10, and mostly in Mo and W dichalcogenides, a cell about twice as large moved formation energies and levels by 0.02 eV on average (under 1% of the mean energy or gap), though a shallow carrier's can move by 0.2. In that functional VASP repeated 49 formation energies to 0.02 eV on average (0.7% of their mean size), and 99 levels to under 0.01 eV (0.3% of the gap). In 59 cases from across this kind, a search with three times the starts found an HSE06 state that was over 0.1 eV lower (4% of a typical gap) at 10 of 195 charges, by up to 0.85 eV, though at none in a Mo or W dichalcogenide.", "definitions": "A defect counts as named while its guests stay near their sites and no other atom leaves its own by most of a bond. Other defects of the same atoms, such as swaps, weren't searched in full. Charge transition levels are thermodynamic, between the lowest shapes and spins found at each charge, and include the weakly screened energy of charging a sheet in vacuum. Of the band gaps, only the screened hybrid's and G₀W₀'s have that energy too, so a level just beyond another method's edge (a negative depth) can be inside a free sheet's gap. The screened hybrid's depths can be a few tenths of an eV too large, as its gap is mostly wider than G₀W₀'s and lacks spin–orbit coupling. A substrate or a dielectric would narrow the gap, and make donors and acceptors shallower. A carrier spreads over the cell if its mean weight on the outer half of the atoms is over 60% of that on all. A charge that is only such a carrier isn't counted, and a method that doesn't hold a charge has no value for its levels. A defect that is positive at mid-gap acts as a donor, and one that is negative as an acceptor, while a neutral one may still be a deep trap. There two charges are given where a level lies within 0.1 eV, and a neutral defect's spread carrier counts as given up. The screening length is 2π times the in-plane polarisability. One-electron levels are Kohn–Sham eigenvalues above that method's valence band, aligned by the far atoms with no charge correction. They're among the ten bands on either side of the last filled one, less those that spread over the cell. Without spin or spin–orbit coupling each holds two electrons. HSE06's solid reservoirs have r²SCAN+rVV10's cells, which are scaled to its own minimum unless they hold layers, chains or molecules. In a limit that is rich in one of the host's elements, the monolayer sets the other's, and no further compound is considered. A method in which the monolayer is unstable against its elements has no such limits. Heights count from the bent sheet, and nearest atoms are in Å from the defect's middle, with z along the normal. Moments are Hirshfeld's. A small v is a vacancy.", "notes": ["HSE06 suits metals poorly, so its formation energies that rest on metallic Pd are less sure, though the levels don't rest on that. In HSE06, r²SCAN+rVV10 and rev-vdW-DF2 that metal has a cohesion of about 3.0, 4.4 and 4.0 eV an atom.", "At the charge +2, r²SCAN+rVV10 didn't hold a further hole at the defect.", "At the charge -2, r²SCAN+rVV10 didn't hold a further electron at the defect."], "host_values": {"lattice_constants_Å": {"HSE06": [5.681, 5.846], "r²SCAN+rVV10": [5.642, 5.846], "rev-vdW-DF2": [5.678, 5.882]}, "bonds_in_HSE06_Å": {"Se–Se": [2.37], "Pd–Se": [2.43, 2.44]}, "band_gap_eV": {"HSE06": 2.21, "screened hybrid": 2.8, "r²SCAN+rVV10": 1.61, "rev-vdW-DF2": 1.39, "r²SCAN+rVV10 with spin–orbit coupling": 1.6, "G₀W₀ from r²SCAN, on HSE06's structure": 2.54}, "valence_band_from_the_vacuum_eV": {"HSE06": -5.97, "screened hybrid": -6.3, "r²SCAN+rVV10": -5.61, "rev-vdW-DF2": -5.6, "r²SCAN+rVV10 with spin–orbit coupling": -5.61}, "static_screening_length_in_r²SCAN+rVV10_Å": 28.5, "formation_energy_eV_per_formula_unit": {"HSE06": -1.3, "r²SCAN+rVV10": -0.51, "rev-vdW-DF2": -0.38}}, "formation_energy_when_neutral_eV": {"from Cl₂ gas": {"HSE06": 0.21, "r²SCAN+rVV10": -0.28, "rev-vdW-DF2": -0.2}}, "energy_released_as_the_free_neutral_atom_joins_the_sheet_eV": {"HSE06": 1.1, "r²SCAN+rVV10": 1.59, "rev-vdW-DF2": 1.62}, "charge_with_the_Fermi_level_at_mid_gap": {"HSE06": "0", "screened hybrid": "0", "r²SCAN+rVV10": "0", "rev-vdW-DF2": "0"}, "charges_stable_within_the_gap": {"HSE06": [1, 0, -1], "screened hybrid": [1, 0, -1]}, "charge_transition_levels": [{"transition": "(+1/0)", "from_the_vacuum_eV": {"HSE06": -5.65, "screened hybrid": -5.84, "r²SCAN+rVV10": -5.84, "rev-vdW-DF2": -5.78, "r²SCAN+rVV10 with spin–orbit coupling": -5.84}, "above_the_valence_band_eV": {"HSE06": 0.32, "screened hybrid": 0.46, "r²SCAN+rVV10": -0.22, "rev-vdW-DF2": -0.19, "r²SCAN+rVV10 with spin–orbit coupling": -0.23}, "below_the_conduction_band_eV": {"HSE06": 1.89, "screened hybrid": 2.35, "r²SCAN+rVV10": 1.83, "rev-vdW-DF2": 1.58, "r²SCAN+rVV10 with spin–orbit coupling": 1.84}}, {"transition": "(0/-1)", "from_the_vacuum_eV": {"HSE06": -4.66, "screened hybrid": -4.6, "r²SCAN+rVV10": -4.54, "rev-vdW-DF2": -4.74, "r²SCAN+rVV10 with spin–orbit coupling": -4.53}, "above_the_valence_band_eV": {"HSE06": 1.32, "screened hybrid": 1.7, "r²SCAN+rVV10": 1.08, "rev-vdW-DF2": 0.86, "r²SCAN+rVV10 with spin–orbit coupling": 1.07}, "below_the_conduction_band_eV": {"HSE06": 0.9, "screened hybrid": 1.1, "r²SCAN+rVV10": 0.54, "rev-vdW-DF2": 0.53, "r²SCAN+rVV10 with spin–orbit coupling": 0.53}}], "agreement_of_the_methods": "HSE06, r²SCAN+rVV10 and rev-vdW-DF2 disagree on the sign of the formation energy from the elements, and span 0.49 eV, or 175% of the largest. HSE06, screened hybrid, r²SCAN+rVV10 and rev-vdW-DF2 agree on its charge at mid-gap. From the vacuum, the 4 functionals' (+1/0) levels span 0.19 eV, or 9% of HSE06's gap. From the vacuum, the 4 functionals' (0/-1) levels span 0.20 eV, or 9% of HSE06's gap.", "states": [{"charge": 1, "method": "HSE06", "net_spin_μB": 0, "structure": "One Cl lies 1.84 Å beyond the sheet's outer plane of atoms, leaning from its nearest atom, with 1 Se at 2.18 Å.", "Bader_charges_e": ["Cl -0.29"], "one_electron_levels_in_the_gap_eV": {"HSE06": ["1.43: empty, 54% on Se, 29% on Pd, 17% on Cl", "1.98: empty, 58% on Se, 39% on Pd", "2.05: empty, 57% on Se, 42% on Pd"], "r²SCAN+rVV10 with spin–orbit coupling": ["0.80 (×2): empty", "1.38 (×2): empty", "1.46 (×2): empty"]}, "charge_correction_eV": 0.67, "nearest_atoms": ["Cl 0.00 0.00 2.52", "Se -0.51 -0.40 0.44", "Se 0.81 1.07 -0.82", "Pd 0.18 -2.65 -0.03", "Pd -2.74 0.35 0.03", "Se -2.12 2.61 0.73"], "next_states_found": [{"higher_by_eV": {"HSE06": 0.75}, "net_spin_μB": 0, "structure": "One Cl lies 1.61 Å beyond the sheet's outer plane of atoms, leaning from its nearest atom, with 1 Pd at 2.29 Å. The sheet bends by 0.3 Å across the cell."}]}, {"charge": 0, "method": "HSE06", "net_spin_μB": 1, "structure": "One Cl lies 1.76 Å beyond the sheet's outer plane of atoms, leaning from its nearest atom, with 1 Pd at 2.44 Å. The sheet bends by 0.2 Å across the cell.", "largest_moments_μB": ["Pd 0.47", "Cl 0.34", "Se 0.06"], "Bader_charges_e": ["Cl -0.48"], "one_electron_levels_in_the_gap_eV": {"HSE06": ["2.02: up, empty, 60% on Se, 40% on Pd", "1.37: down, empty, 48% on Pd, 29% on Cl, 23% on Se", "2.13: down, empty, 58% on Se, 42% on Pd"], "r²SCAN+rVV10 with spin–orbit coupling": ["0.70: empty", "1.46: empty", "1.55: empty"]}, "nearest_atoms": ["Cl 0.00 0.00 2.67", "Pd 0.50 0.50 0.33", "Se 2.80 -0.17 0.93", "Se 1.15 2.80 0.95", "Se -3.03 -0.21 0.88", "Se -0.11 -1.71 -0.54"], "next_states_found": [{"higher_by_eV": {"HSE06": 0.12}, "net_spin_μB": 1, "structure": "One Cl lies 2.35 Å beyond the sheet's outer plane of atoms, leaning from its nearest atom, with 1 Se at 2.39 Å."}]}, {"charge": -1, "method": "HSE06", "net_spin_μB": 0, "structure": "One Cl lies 2.33 Å beyond the sheet's outer plane of atoms, leaning from its nearest atom, with 1 Se at 2.52 Å. The sheet bends by 0.3 Å across the cell.", "Bader_charges_e": ["Cl -0.61"], "one_electron_levels_in_the_gap_eV": {"HSE06": ["0.06: filled, 68% on Se, 26% on Pd, 6% on Cl", "0.11: filled, 68% on Se, 29% on Pd", "0.34: filled, 58% on Se, 24% on Cl, 18% on Pd"], "r²SCAN+rVV10 with spin–orbit coupling": ["0.05 (×2): filled", "0.13 (×2): filled", "0.23 (×2): filled"]}, "charge_correction_eV": 0.8, "nearest_atoms": ["Cl 0.00 0.00 3.30", "Se 1.25 0.69 1.22", "Se -0.37 -2.32 1.02", "Pd -0.92 1.35 0.29", "Pd 1.85 -1.55 0.37"]}], "lowest_neutral_shapes_of_the_search": [{"method": "r²SCAN+rVV10, roughly, in the small cell", "above_the_lowest_eV": 0.0, "net_spin_μB": 1, "structure": "One Cl lies 1.74 Å beyond the sheet's outer plane of atoms, leaning from its nearest atom, with 1 Pd at 2.45 Å. The sheet bends by 0.1 Å across the cell."}, {"method": "r²SCAN+rVV10, roughly, in the small cell", "above_the_lowest_eV": 0.27, "net_spin_μB": 1, "structure": "One Cl lies 2.36 Å beyond the sheet's outer plane of atoms, leaning from its nearest atom, with 1 Se at 2.40 Å."}, {"method": "r²SCAN+rVV10, roughly, in the small cell", "above_the_lowest_eV": 0.31, "net_spin_μB": 1, "structure": "One Cl lies 2.07 Å beyond the sheet's outer plane of atoms, leaning from its nearest atom, with 1 Se at 2.59 Å."}], "run_times": ["r²SCAN+rVV10 single point in our DFT code (48 atoms): 26 s on 4 vCPUs (AMD EPYC).", "r²SCAN+rVV10 rough relaxations of the search, up to eight in turn, in our DFT code, 18 runs (49 atoms): 217 to 2,921 s each on 4 vCPUs (AMD EPYC, Intel Xeon).", "relaxations with a learned potential, and not DFT (49 atoms): 9 s on one shared H100.", "relaxations with the learned potential PET-MAD, and not DFT (49 atoms): 62 s on 16 vCPUs (Intel Xeon).", "r²SCAN+rVV10 single point in our DFT code, 5 runs (72 to 73 atoms): 28 to 82 s each on 16 vCPUs (AMD EPYC, Intel Xeon).", "r²SCAN+rVV10 relaxation in our DFT code, 8 runs (73 atoms): 81 to 348 s each on 16 vCPUs (AMD EPYC, Intel Xeon).", "HSE06 single point in our DFT code (72 atoms): 16 s on one H200.", "HSE06 relaxation in our DFT code, 8 runs (73 atoms): 11 to 25 s each on one H200.", "HSE06 search for a lower electronic state in our DFT code, 3 runs (73 atoms): 23 to 34 s each on one H200.", "r²SCAN+rVV10 search for a lower electronic state in our DFT code, 3 runs (73 atoms): 111 to 186 s each on 16 vCPUs (AMD EPYC).", "screened hybrid single point in our DFT code (72 atoms): 26 s on one H200.", "screened hybrid single point with a search for a lower electronic state in our DFT code, 3 runs (73 atoms): 33 to 64 s each on one H200.", "rev-vdW-DF2 single point in our DFT code (72 atoms): 23 s on 16 vCPUs (AMD EPYC).", "rev-vdW-DF2 relaxation with a search for a lower electronic state in our DFT code, 3 runs (73 atoms): 71 to 170 s each on 16 vCPUs (Intel Xeon).", "r²SCAN+rVV10 spin–orbit single point in our DFT code (72 atoms): 11 s on one H200.", "r²SCAN+rVV10 spin–orbit single point with a search for a lower electronic state in our DFT code, 3 runs (73 atoms): 15 to 22 s each on one H200."]}